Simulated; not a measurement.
{"formula": "BaAg4Si2", "space_group": "Cmmm", "property": "electric field gradients and quadrupole couplings", "method": {"name": "r²SCAN", "program": "dft", "known_error": "In our tests on 74 crystals, 83 quadrupole couplings of various elements lay typically 10% from the measured ones, and within 25% four times in five, though small ones can be far off."}, "notes": ["The gradients are for atoms at rest. Vzz is the tensor's principal value of largest size. A coupling is the size of eQVzz/h, for the isotope's tabulated quadrupole moment Q (Stone, IAEA, INDC(NDS)-0833, 2021). A site's number counts its element's sites in the structure's order."], "caution": "Some of these results are doubtful; see the notes after them.", "structure": {"cell": {"a": 4.581, "b": 13.627, "c": 4.599}, "sites": [["Ba", "2a", 0, 0, 0], ["Ag", "4i", 0, 0.3164, 0], ["Ag", "4j", 0, 0.1856, 0.5], ["Si", "4j", 0, 0.4103, 0.5]], "relaxed_in": "r²SCAN", "starting_structure": "a calculated one from the Alexandria database"}, "values": {"sites": {"Ba": {"Vzz_1e21_V_per_m2": 3.04, "asymmetry": 0.29, "Vzz_axis": "along b", "isotope": "137Ba", "quadrupole_coupling_size_MHz": 17.3, "highest_NQR_line_MHz": 8.79}, "Ag1": {"Vzz_1e21_V_per_m2": -5.56, "asymmetry": 0.69}, "Ag2": {"Vzz_1e21_V_per_m2": -5.51, "asymmetry": 0.47}, "Si": {"Vzz_1e21_V_per_m2": 2.59, "asymmetry": 0.11}}}, "ground_state": {"method": "r²SCAN", "program": "dft", "energy_above_hull_meV_per_atom": 58, "magnetic_order": "none"}, "notes_on_the_results": {"notes": ["At Ag1, Ag2 and Si, a coarser mesh of k-points may change the gradient by up to a quarter, or by 0.04 × 10²¹ V/m² where it is small."]}, "run_times": {"this_property": ["r²SCAN single point with electric field gradients, 2 runs (7 atoms): 12 s (1,344 k-points) and 16 s (2,592 k-points) on 16 vCPUs (AMD EPYC)."]}}